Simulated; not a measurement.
{"series": "Dopants on 6.25% of the S sites of cubic ZnS (1.6×10²¹ cm⁻³)", "what_changes": "the dopant", "about": "These values are gathered from the members' own records, and the series may have further members that aren't given here. A pair of members is compared in the methods that have both. The methods disagree on it if two put it in opposite orders, each by more than any stated margin, and it's otherwise too close to tell if one is within that margin. Signs are counted likewise. A percentage is null where the mean size is within the margin. Agreement between methods doesn't show that they're right.", "quantities": [{"quantity": "free electrons for each dopant, with holes negative", "methods_and_checks": ["Plane-wave PAW calculations in VASP 6.6.1 (our patched build) of ordered supercells with the undoped lattice, on r²SCAN's structures (with rVV10 in a layered host), with no spin–orbit coupling. Our own script unfolds their bands onto the host's."], "members": [{"member": "Cl", "note": "In LAK it mixes so much with the band that its mass is rough.", "HSE06": 1.0, "r²SCAN": 1.0, "TASK": 1.0, "LAK": 1.0}, {"member": "Br", "note": "In HSE06, r²SCAN, TASK and LAK its effect on the Fermi level is uncertain. In TASK it mixes so much with the band that its mass is rough.", "HSE06": 1.0, "r²SCAN": 1.0, "TASK": 1.0, "LAK": 1.0}, {"member": "I", "note": "In TASK a band edge isn't well defined.", "HSE06": 1.0, "r²SCAN": 1.0, "TASK": 1.0, "LAK": 1.0}], "agreement": {"margin": 0.15, "all methods": {"on_each_member's_sign": {"agree": 3, "disagree": 0}, "on_each_pair's_order": {"agree": 0, "disagree": 0, "too_close_to_tell": 3}}, "r²SCAN against HSE06": {"on_each_member's_sign": {"agree": 3, "disagree": 0}, "on_each_pair's_order": {"agree": 0, "disagree": 0, "too_close_to_tell": 3}, "mean_difference": 0.0, "mean_absolute_difference_as_percent_of_the_mean_size": 0.0, "mean_absolute_difference_in_changes_between_members_as_percent_of_their_mean_size": null}, "TASK against HSE06": {"on_each_member's_sign": {"agree": 3, "disagree": 0}, "on_each_pair's_order": {"agree": 0, "disagree": 0, "too_close_to_tell": 3}, "mean_difference": 0.0, "mean_absolute_difference_as_percent_of_the_mean_size": 0.0, "mean_absolute_difference_in_changes_between_members_as_percent_of_their_mean_size": null}, "LAK against HSE06": {"on_each_member's_sign": {"agree": 3, "disagree": 0}, "on_each_pair's_order": {"agree": 0, "disagree": 0, "too_close_to_tell": 3}, "mean_difference": 0.0, "mean_absolute_difference_as_percent_of_the_mean_size": 0.0, "mean_absolute_difference_in_changes_between_members_as_percent_of_their_mean_size": null}}}, {"quantity": "the change in the gap between the host's band edges, at the undoped lattice, in eV", "methods_and_checks": ["Plane-wave PAW calculations in VASP 6.6.1 (our patched build) of ordered supercells with the undoped lattice, on r²SCAN's structures (with rVV10 in a layered host), with no spin–orbit coupling. Our own script unfolds their bands onto the host's. None of these functionals has the carriers' dynamical screening, which narrows a real doped crystal's gap, and only the hybrid has part of their exchange. The gap's narrowing by carriers missed our check: for Si in β-Ga₂O₃ and Zn in GaAs, HSE06 gave only about 12% of that inferred from measurements, and the meta-GGAs about 5%. For 11 isovalent dopants in tetrahedral hosts and In₂O₃, HSE06's change of gap, with the lattice free, always had the measured sign, and a median error of 0.02 eV, or 18% (15 to 34% in the meta-GGAs). It missed our check on the differences between one host's dopants. The array's shape matters. For 147 dopants in two shapes of cell, scaled to one concentration, r²SCAN's change of gap differed by a median of 0.012 eV (28% of it), and for one in ten by over 0.04 eV, or more than its own size. The edges are the host's own, at Γ and at Γ, and each is the mean of any states that the dopant splits, at one k-point of the cell. Its own states, a split-off one or another valley may lie further into the gap."], "members": [{"member": "Cl", "note": "In LAK it mixes so much with the band that its mass is rough.", "HSE06": -0.16, "r²SCAN": -0.04, "TASK": -0.085, "LAK": -0.041}, {"member": "Br", "note": "In HSE06, r²SCAN, TASK and LAK its effect on the Fermi level is uncertain. In TASK it mixes so much with the band that its mass is rough.", "HSE06": -0.132, "r²SCAN": -0.01, "TASK": -0.121, "LAK": 0.007}, {"member": "I", "note": "In TASK a band edge isn't well defined.", "HSE06": -0.257, "r²SCAN": -0.117, "LAK": -0.107}], "agreement": {"margin": 0.01, "all methods": {"on_each_member's_sign": {"agree": 2, "disagree": 0, "too_close_to_tell": 1}, "on_each_pair's_order": {"agree": 2, "disagree": 1}}, "r²SCAN against HSE06": {"on_each_member's_sign": {"agree": 2, "disagree": 0, "too_close_to_tell": 1}, "on_each_pair's_order": {"agree": 3, "disagree": 0}, "mean_difference": 0.127, "mean_absolute_difference_as_percent_of_the_mean_size": 69.6, "mean_absolute_difference_in_changes_between_members_as_percent_of_their_mean_size": 16.0}, "LAK against HSE06": {"on_each_member's_sign": {"agree": 2, "disagree": 0, "too_close_to_tell": 1}, "on_each_pair's_order": {"agree": 3, "disagree": 0}, "mean_difference": 0.136, "mean_absolute_difference_as_percent_of_the_mean_size": 74.3, "mean_absolute_difference_in_changes_between_members_as_percent_of_their_mean_size": 24.8}, "TASK against HSE06": {"on_each_member's_sign": {"agree": 2, "disagree": 0}, "on_each_pair's_order": {"agree": 0, "disagree": 1}, "mean_difference": 0.043, "mean_absolute_difference_as_percent_of_the_mean_size": 29.5, "mean_absolute_difference_in_changes_between_members_as_percent_of_their_mean_size": 228.6}}}, {"quantity": "the change in the gap once the lattice is free, in eV", "methods_and_checks": ["Plane-wave PAW calculations in VASP 6.6.1 (our patched build) of ordered supercells with the undoped lattice, on r²SCAN's structures (with rVV10 in a layered host), with no spin–orbit coupling. Our own script unfolds their bands onto the host's. None of these functionals has the carriers' dynamical screening, which narrows a real doped crystal's gap, and only the hybrid has part of their exchange. The gap's narrowing by carriers missed our check: for Si in β-Ga₂O₃ and Zn in GaAs, HSE06 gave only about 12% of that inferred from measurements, and the meta-GGAs about 5%. For 11 isovalent dopants in tetrahedral hosts and In₂O₃, HSE06's change of gap, with the lattice free, always had the measured sign, and a median error of 0.02 eV, or 18% (15 to 34% in the meta-GGAs). It missed our check on the differences between one host's dopants. The array's shape matters. For 147 dopants in two shapes of cell, scaled to one concentration, r²SCAN's change of gap differed by a median of 0.012 eV (28% of it), and for one in ten by over 0.04 eV, or more than its own size. The edges are the host's own, at Γ and at Γ, and each is the mean of any states that the dopant splits, at one k-point of the cell. Its own states, a split-off one or another valley may lie further into the gap. To that is added the undoped host's change of gap, in r²SCAN, under the strain that would free the doped cell."], "members": [{"member": "Cl", "note": "In LAK it mixes so much with the band that its mass is rough.", "HSE06": -0.255, "r²SCAN": -0.135, "TASK": -0.18, "LAK": -0.136}, {"member": "Br", "note": "In HSE06, r²SCAN, TASK and LAK its effect on the Fermi level is uncertain. In TASK it mixes so much with the band that its mass is rough.", "HSE06": -0.255, "r²SCAN": -0.133, "TASK": -0.244, "LAK": -0.116}, {"member": "I", "note": "In TASK a band edge isn't well defined.", "HSE06": -0.425, "r²SCAN": -0.285, "LAK": -0.275}], "agreement": {"margin": 0.01, "all methods": {"on_each_member's_sign": {"agree": 3, "disagree": 0}, "on_each_pair's_order": {"agree": 2, "disagree": 1}}, "r²SCAN against HSE06": {"on_each_member's_sign": {"agree": 3, "disagree": 0}, "on_each_pair's_order": {"agree": 2, "disagree": 0, "too_close_to_tell": 1}, "mean_difference": 0.127, "mean_absolute_difference_as_percent_of_the_mean_size": 40.9, "mean_absolute_difference_in_changes_between_members_as_percent_of_their_mean_size": 11.8}, "LAK against HSE06": {"on_each_member's_sign": {"agree": 3, "disagree": 0}, "on_each_pair's_order": {"agree": 2, "disagree": 0, "too_close_to_tell": 1}, "mean_difference": 0.136, "mean_absolute_difference_as_percent_of_the_mean_size": 43.6, "mean_absolute_difference_in_changes_between_members_as_percent_of_their_mean_size": 18.2}, "TASK against HSE06": {"on_each_member's_sign": {"agree": 2, "disagree": 0}, "on_each_pair's_order": {"agree": 0, "disagree": 0, "too_close_to_tell": 1}, "mean_difference": 0.043, "mean_absolute_difference_as_percent_of_the_mean_size": 16.9, "mean_absolute_difference_in_changes_between_members_as_percent_of_their_mean_size": null}}}, {"quantity": "the Fermi level's depth into the conduction band, in eV", "methods_and_checks": ["Plane-wave PAW calculations in VASP 6.6.1 (our patched build) of ordered supercells with the undoped lattice, on r²SCAN's structures (with rVV10 in a layered host), with no spin–orbit coupling. Our own script unfolds their bands onto the host's. The rise of the absorption edge, or of the Fermi level over the valence edge, missed our check: for 10 donors in oxides and GaN, HSE06's was always above the measured one, by a median of 0.24 eV, or 82%, and the meta-GGAs' by 0.23 to 0.29 eV. It had the right order in 39 of the 41 pairs of one lab's samples that differ by over 0.05 eV. Between two shapes of cell, for 120 donors and acceptors in r²SCAN, the dopant's effect on the Fermi level differed by a median of 0.006 eV (2% of its depth), and for one in ten by over 0.04 eV (9%). Its effect on the mass differed by under 4% of the mass for nine in ten."], "members": [{"member": "Cl", "note": "In LAK it mixes so much with the band that its mass is rough.", "HSE06": 1.222, "r²SCAN": 1.134, "TASK": 0.941, "LAK": 1.007}, {"member": "Br", "note": "In HSE06, r²SCAN, TASK and LAK its effect on the Fermi level is uncertain. In TASK it mixes so much with the band that its mass is rough.", "HSE06": 1.251, "r²SCAN": 1.163, "TASK": 0.966, "LAK": 1.056}], "agreement": {"margin": 0.03, "all methods": {"on_each_member's_sign": {"agree": 2, "disagree": 0}, "on_each_pair's_order": {"agree": 0, "disagree": 0, "too_close_to_tell": 1}}, "r²SCAN against HSE06": {"on_each_member's_sign": {"agree": 2, "disagree": 0}, "on_each_pair's_order": {"agree": 0, "disagree": 0, "too_close_to_tell": 1}, "mean_difference": -0.088, "mean_absolute_difference_as_percent_of_the_mean_size": 7.1, "mean_absolute_difference_in_changes_between_members_as_percent_of_their_mean_size": null}, "TASK against HSE06": {"on_each_member's_sign": {"agree": 2, "disagree": 0}, "on_each_pair's_order": {"agree": 0, "disagree": 0, "too_close_to_tell": 1}, "mean_difference": -0.283, "mean_absolute_difference_as_percent_of_the_mean_size": 22.9, "mean_absolute_difference_in_changes_between_members_as_percent_of_their_mean_size": null}, "LAK against HSE06": {"on_each_member's_sign": {"agree": 2, "disagree": 0}, "on_each_pair's_order": {"agree": 0, "disagree": 0, "too_close_to_tell": 1}, "mean_difference": -0.205, "mean_absolute_difference_as_percent_of_the_mean_size": 16.6, "mean_absolute_difference_in_changes_between_members_as_percent_of_their_mean_size": null}}}, {"quantity": "the electrons' optical mass, in free electron masses", "methods_and_checks": ["Plane-wave PAW calculations in VASP 6.6.1 (our patched build) of ordered supercells with the undoped lattice, on r²SCAN's structures (with rVV10 in a layered host), with no spin–orbit coupling. Our own script unfolds their bands onto the host's. The masses missed our check against measured plasma energies: for 10 pairs of host and dopant, HSE06's median error was 32%, and the meta-GGAs' 19 to 34%. In HSE06, Mo in In₂O₃ got no mass, and counts as a miss. P in Ge was within 1%, Sn in In₂O₃ about 10% too light, C in GaAs 45% too heavy, and Nb in SrTiO₃ 65% too light. Two labs' masses for Al in ZnO themselves differ by a factor of 1.8. Between two shapes of cell, for 120 donors and acceptors in r²SCAN, the dopant's effect on the Fermi level differed by a median of 0.006 eV (2% of its depth), and for one in ten by over 0.04 eV (9%). Its effect on the mass differed by under 4% of the mass for nine in ten."], "members": [{"member": "Cl", "note": "In LAK it mixes so much with the band that its mass is rough.", "HSE06": 0.456, "r²SCAN": 0.496, "TASK": 0.475, "LAK": 0.507}, {"member": "Br", "note": "In HSE06, r²SCAN, TASK and LAK its effect on the Fermi level is uncertain. In TASK it mixes so much with the band that its mass is rough.", "HSE06": 0.453, "r²SCAN": 0.493, "TASK": 0.422, "LAK": 0.51}], "agreement": {"margin": 0.04, "all methods": {"on_each_member's_sign": {"agree": 2, "disagree": 0}, "on_each_pair's_order": {"agree": 0, "disagree": 0, "too_close_to_tell": 1}}, "r²SCAN against HSE06": {"on_each_member's_sign": {"agree": 2, "disagree": 0}, "on_each_pair's_order": {"agree": 0, "disagree": 0, "too_close_to_tell": 1}, "mean_difference": 0.04, "mean_absolute_difference_as_percent_of_the_mean_size": 8.8, "mean_absolute_difference_in_changes_between_members_as_percent_of_their_mean_size": null}, "TASK against HSE06": {"on_each_member's_sign": {"agree": 2, "disagree": 0}, "on_each_pair's_order": {"agree": 0, "disagree": 0, "too_close_to_tell": 1}, "mean_difference": -0.006, "mean_absolute_difference_as_percent_of_the_mean_size": 5.5, "mean_absolute_difference_in_changes_between_members_as_percent_of_their_mean_size": null}, "LAK against HSE06": {"on_each_member's_sign": {"agree": 2, "disagree": 0}, "on_each_pair's_order": {"agree": 0, "disagree": 0, "too_close_to_tell": 1}, "mean_difference": 0.054, "mean_absolute_difference_as_percent_of_the_mean_size": 11.9, "mean_absolute_difference_in_changes_between_members_as_percent_of_their_mean_size": null}}}, {"quantity": "the electrons' optical mass over that of the undoped host's rigid bands with as many, less one, in %", "methods_and_checks": ["Plane-wave PAW calculations in VASP 6.6.1 (our patched build) of ordered supercells with the undoped lattice, on r²SCAN's structures (with rVV10 in a layered host), with no spin–orbit coupling. Our own script unfolds their bands onto the host's. Between two shapes of cell, for 120 donors and acceptors in r²SCAN, the dopant's effect on the Fermi level differed by a median of 0.006 eV (2% of its depth), and for one in ten by over 0.04 eV (9%). Its effect on the mass differed by under 4% of the mass for nine in ten."], "members": [{"member": "Cl", "note": "In LAK it mixes so much with the band that its mass is rough.", "HSE06": -7.0, "r²SCAN": -1.0, "TASK": -4.0, "LAK": -2.0}, {"member": "Br", "note": "In HSE06, r²SCAN, TASK and LAK its effect on the Fermi level is uncertain. In TASK it mixes so much with the band that its mass is rough.", "HSE06": -7.0, "r²SCAN": -2.0, "TASK": -15.0, "LAK": -1.0}], "agreement": {"margin": 8.0, "all methods": {"on_each_member's_sign": {"agree": 0, "disagree": 0, "too_close_to_tell": 2}, "on_each_pair's_order": {"agree": 0, "disagree": 0, "too_close_to_tell": 1}}, "r²SCAN against HSE06": {"on_each_member's_sign": {"agree": 0, "disagree": 0, "too_close_to_tell": 2}, "on_each_pair's_order": {"agree": 0, "disagree": 0, "too_close_to_tell": 1}, "mean_difference": 5.5, "mean_absolute_difference_as_percent_of_the_mean_size": null, "mean_absolute_difference_in_changes_between_members_as_percent_of_their_mean_size": null}, "TASK against HSE06": {"on_each_member's_sign": {"agree": 0, "disagree": 0, "too_close_to_tell": 2}, "on_each_pair's_order": {"agree": 0, "disagree": 0, "too_close_to_tell": 1}, "mean_difference": -2.5, "mean_absolute_difference_as_percent_of_the_mean_size": null, "mean_absolute_difference_in_changes_between_members_as_percent_of_their_mean_size": null}, "LAK against HSE06": {"on_each_member's_sign": {"agree": 0, "disagree": 0, "too_close_to_tell": 2}, "on_each_pair's_order": {"agree": 0, "disagree": 0, "too_close_to_tell": 1}, "mean_difference": 5.5, "mean_absolute_difference_as_percent_of_the_mean_size": null, "mean_absolute_difference_in_changes_between_members_as_percent_of_their_mean_size": null}}}, {"quantity": "the rise of the vertical absorption edge with electrons, at the undoped lattice, in eV", "methods_and_checks": ["Plane-wave PAW calculations in VASP 6.6.1 (our patched build) of ordered supercells with the undoped lattice, on r²SCAN's structures (with rVV10 in a layered host), with no spin–orbit coupling. Our own script unfolds their bands onto the host's. None of these functionals has the carriers' dynamical screening, which narrows a real doped crystal's gap, and only the hybrid has part of their exchange. The rise of the absorption edge, or of the Fermi level over the valence edge, missed our check: for 10 donors in oxides and GaN, HSE06's was always above the measured one, by a median of 0.24 eV, or 82%, and the meta-GGAs' by 0.23 to 0.29 eV. It had the right order in 39 of the 41 pairs of one lab's samples that differ by over 0.05 eV."], "members": [{"member": "Cl", "note": "In LAK it mixes so much with the band that its mass is rough.", "HSE06": 1.188, "r²SCAN": 1.219, "TASK": 0.971, "LAK": 1.084}, {"member": "Br", "note": "In HSE06, r²SCAN, TASK and LAK its effect on the Fermi level is uncertain. In TASK it mixes so much with the band that its mass is rough.", "HSE06": 1.244, "r²SCAN": 1.278, "TASK": 0.96, "LAK": 1.182}], "agreement": {"margin": 0.03, "all methods": {"on_each_member's_sign": {"agree": 2, "disagree": 0}, "on_each_pair's_order": {"agree": 0, "disagree": 0, "too_close_to_tell": 1}}, "r²SCAN against HSE06": {"on_each_member's_sign": {"agree": 2, "disagree": 0}, "on_each_pair's_order": {"agree": 1, "disagree": 0}, "mean_difference": 0.0325, "mean_absolute_difference_as_percent_of_the_mean_size": 2.7, "mean_absolute_difference_in_changes_between_members_as_percent_of_their_mean_size": 5.4}, "TASK against HSE06": {"on_each_member's_sign": {"agree": 2, "disagree": 0}, "on_each_pair's_order": {"agree": 0, "disagree": 0, "too_close_to_tell": 1}, "mean_difference": -0.251, "mean_absolute_difference_as_percent_of_the_mean_size": 20.6, "mean_absolute_difference_in_changes_between_members_as_percent_of_their_mean_size": 119.6}, "LAK against HSE06": {"on_each_member's_sign": {"agree": 2, "disagree": 0}, "on_each_pair's_order": {"agree": 1, "disagree": 0}, "mean_difference": -0.083, "mean_absolute_difference_as_percent_of_the_mean_size": 6.8, "mean_absolute_difference_in_changes_between_members_as_percent_of_their_mean_size": 75.0}}}, {"quantity": "the lattice's mean linear strain over the dopants' density, in Å³", "methods_and_checks": ["r²SCAN in VASP 6.6.1 (our patched build): the stress of an ordered supercell, relaxed at the undoped lattice, over the host's stiffness. Against measured lattices, for 17 dopants in Si, Ge, diamond, GaAs, GaSb and two oxides, the median error in the strain over the dopants' density was 0.25 Å³, or 9%, with every sign right, which passed our check. In those oxides, Nb's in SrTiO₃ was 1% too large, and Sn's in In₂O₃ 37% too small. It has no layered host. "], "members": [{"member": "Cl", "note": "In LAK it mixes so much with the band that its mass is rough.", "r²SCAN": 4.28}, {"member": "Br", "note": "In HSE06, r²SCAN, TASK and LAK its effect on the Fermi level is uncertain. In TASK it mixes so much with the band that its mass is rough.", "r²SCAN": 5.55}, {"member": "I", "note": "In TASK a band edge isn't well defined.", "r²SCAN": 7.56}]}, {"quantity": "the scattering potential for electrons, in eV Å³", "methods_and_checks": ["Plane-wave PAW calculations in VASP 6.6.1 (our patched build) of ordered supercells with the undoped lattice, on r²SCAN's structures (with rVV10 in a layered host), with no spin–orbit coupling. Our own script unfolds their bands onto the host's. The array folds host states near the conduction edge onto each other, and the dopant's self-consistent potential mixes them. The scattering potential is the root-mean-square matrix element between those that first become nearly level, about 1.21 eV from the edge and 1.17 Å⁻¹ apart, times the cell's volume. Where a second band is nearly level at the same wavevector, the mean includes the element with it too, which may be zero by symmetry. In the Born approximation the rate of scattering between them goes as its square. It isn't a mobility, and says nothing of scattering between other states. It's left out where the dopant mixes them strongly with further levels. It hasn't been checked against measurements."], "members": [{"member": "Cl", "note": "In LAK it mixes so much with the band that its mass is rough.", "HSE06": 41.0, "r²SCAN": 38.0, "TASK": 34.0, "LAK": 42.0}, {"member": "Br", "note": "In HSE06, r²SCAN, TASK and LAK its effect on the Fermi level is uncertain. In TASK it mixes so much with the band that its mass is rough.", "HSE06": 16.0, "r²SCAN": 12.0, "TASK": 10.0, "LAK": 14.0}, {"member": "I", "note": "In TASK a band edge isn't well defined.", "HSE06": 38.0, "r²SCAN": 41.0, "LAK": 41.0}], "agreement": {"margin": 10.0, "all methods": {"on_each_member's_sign": {"agree": 2, "disagree": 0, "too_close_to_tell": 1}, "on_each_pair's_order": {"agree": 2, "disagree": 0, "too_close_to_tell": 1}}, "r²SCAN against HSE06": {"on_each_member's_sign": {"agree": 3, "disagree": 0}, "on_each_pair's_order": {"agree": 2, "disagree": 0, "too_close_to_tell": 1}, "mean_difference": -1.33, "mean_absolute_difference_as_percent_of_the_mean_size": 10.5, "mean_absolute_difference_in_changes_between_members_as_percent_of_their_mean_size": 28.0}, "LAK against HSE06": {"on_each_member's_sign": {"agree": 3, "disagree": 0}, "on_each_pair's_order": {"agree": 2, "disagree": 0, "too_close_to_tell": 1}, "mean_difference": 0.667, "mean_absolute_difference_as_percent_of_the_mean_size": 6.3, "mean_absolute_difference_in_changes_between_members_as_percent_of_their_mean_size": 20.0}, "TASK against HSE06": {"on_each_member's_sign": {"agree": 1, "disagree": 0, "too_close_to_tell": 1}, "on_each_pair's_order": {"agree": 1, "disagree": 0}, "mean_difference": -6.5, "mean_absolute_difference_as_percent_of_the_mean_size": 22.8, "mean_absolute_difference_in_changes_between_members_as_percent_of_their_mean_size": 4.0}}}]}